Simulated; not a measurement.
{"formula": "Ag2AuSb", "space_group": "I4/mmm", "property": "Mössbauer parameters", "of": {"nucleus": "121Sb"}, "method": {"name": "r²SCAN", "program": "dft", "known_error": "In our tests its isomer shifts missed 16 measured ones by 0.5 mm/s on average, and its quadrupole couplings missed 83 measured ones of various elements, three of them Sb's, by 10% in the median."}, "notes": ["The parameters are for atoms at rest. Velocities are for the γ ray of 37.13 keV. The coupling is eQVzz, for the ground level's tabulated quadrupole moment Q of −543 mb (Stone, IAEA, INDC(NDS)-0833, 2021).", "The isomer shift is against InSb, from the density at the nucleus by a straight line that is fitted to the measured shifts of 16 sites. In our tests that line put InSb itself at +0.47 mm/s, and not at zero. How well it ranks similar crystals hasn't been tested.", "Spin–orbit coupling is left out, which can move the gradients at and beside Au and Sb. In our tests it moved some heavy elements' by next to nothing, and Bi's in Bi₂Se₃ by over half."], "caution": "Some of these results are doubtful; see the notes after them.", "structure": {"cell": {"a": 4.193, "c": 8.833}, "sites": [["Ag", "4d", 0, 0.5, 0.25], ["Au", "2a", 0, 0, 0], ["Sb", "2b", 0, 0, 0.5]], "relaxed_in": "r²SCAN", "starting_structure": "a calculated one from the Alexandria database"}, "values": {"sites": {"Sb": {"isomer_shift_mm_per_s": -2.25, "quadrupole_coupling_mm_per_s": 0.87, "Vzz_1e21_V_per_m2": -1.98, "asymmetry": 0, "Vzz_axis": "along c"}}}, "ground_state": {"method": "r²SCAN", "program": "dft", "energy_above_hull_meV_per_atom": 102, "magnetic_order": "none"}, "notes_on_the_results": {"notes": ["At Sb, a coarser mesh of k-points changes the quadrupole coupling by 0.09 mm/s.", "By Löwdin's projections, Sb's valence shell holds 1.84 s and 3.74 p electrons, of which the p orbital along the axis of Vzz holds 1.28 electrons, and the two across it 1.23 each on average. These counts move charge from anions to cations, so they compare only between sites with like neighbours, and to about 0.03 electron. In our tests an imbalance of under 0.2 electron followed the gradient poorly. In a few test crystals an s electron was worth about −19 mm/s of shift, and a p electron +1."]}, "run_times": {"this_property": ["r²SCAN single point with electric field gradients (4 atoms, 16,000 k-points): 20 s on 16 vCPUs (Intel Xeon).", "r²SCAN single point with electric field gradients (4 atoms, 5,488 k-points): 17 s on 4 vCPUs (AMD EPYC).", "r²SCAN single point (4 atoms, 3,200 k-points): 30 s on 4 vCPUs (Intel Xeon).", "Together these used 8.5 vCPU-minutes."]}}